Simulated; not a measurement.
{"formula": "LiNi4Cd", "space_group": "F-43m", "property": "optical response and colour of a metal", "method": {"name": "r²SCAN", "program": "dft", "known_error": "In our tests on 21 metals, its reflectance near 633 nm missed the measured one by 4 percentage points in the median, but by 19 to 28 in copper, TiN and AuAl₂, and in an earlier test by 38 in VN."}, "notes": ["The spectrum is that of independent particles, without local fields or spin–orbit coupling. The free electrons' damping isn't calculated, but taken as 0.1 eV. The transitions between bands are smeared by 0.1 eV, and their lifetimes, which would smooth peaks and dips, are left out.", "A reflectance is a flat surface's at normal incidence, and the colour is that of its mirror reflection in daylight. They and ε are means over polarisations. The film is free-standing and has that mean ε, and the sunlight is AM1.5G. The sphere is far smaller than the wavelength, and a value for a range is a mean over photon energy.", "These are the figures of the magnetic order that is given, and can change much with that order. The plasma energy and colour can be far off if the moments are false.", "The lowest plasmon is taken as the first energy at which ε₁ rises through zero with an ε₂ under 2, or under 5 if that zero is sharp. The strongest peak of energy loss can lie far higher."], "caution": "The crystal's structure or ground state is in some doubt; see the notes after the results.", "structure": {"cell": {"a": 6.716}, "sites": [["Li", "4a", 0, 0, 0], ["Ni", "16e", 0.6253, 0.6253, 0.6253], ["Cd", "4c", 0.25, 0.25, 0.25]], "relaxed_in": "r²SCAN", "starting_structure": "a calculated one from the Alexandria database"}, "values": {"unscreened_plasma_energy_of_free_electrons_eV": 4.29, "lowest_plasmon_eV": 7.81, "interband_onset_eV": null, "reflectance_percent": {"450 nm": 55, "550 nm": 61, "633 nm": 65, "650 nm": 65}, "permittivity_at_633_nm": {"ε1": -9.8, "ε2": 19}, "interband_ε2": {"0.5 eV": 127, "0.75 eV": 73, "1 eV": 41, "1.25 eV": 32, "1.5 eV": 21, "2 eV": 18, "3 eV": 11, "5 eV": 5.5}, "plasmonic_quality_−ε1/ε2_at_633_nm": 0.53, "colour_CIELAB": {"L*": 83, "a*": 1, "b*": 6, "C*": 6}, "sunlight_absorbed_by_an_opaque_piece_percent": 33, "daylight_through_a_10_nm_film_percent": 27, "absorption_of_a_small_sphere_in_water_um2_per_um3": {"400 to 700 nm": 19, "700 to 1350 nm": 4.5}, "mean_interband_ε2_from_800_to_2500_nm": 53}, "ground_state": {"method": "r²SCAN", "program": "dft", "energy_above_hull_meV_per_atom": 86, "magnetic_order": "ferromagnetic"}, "notes_on_the_results": {"notes": ["With the transitions between bands, the lowest plasmon lies at 7.81 eV, where the mean ε₁ rises through zero and ε₂, with the free electrons' part, is 1.8.", "The mean ε₂ of the transitions between bands is already over 1 at 0.3 eV, the lowest energy that is looked at, so no onset is given. A clear window, in which it stays under 1 just above the plasmon, is looked for only where the plasmon lies under 5 eV.", "The absorption of a small sphere of it in water has no strong, clear peak between 0.5 and 5 eV, but rises to 96 μm² per μm³ by 5 eV. The sphere's plasmon needs ε₁ near −3.5 and a small ε₂.", "The remaining notes are on the crystal's structure and ground state.", "DFT often gives a metal weak moments that the real one lacks, so this one's may not be real."]}, "run_times": {"this_property": ["r²SCAN single point with independent-particle optics (6 atoms, 11×11×11 k-mesh, 45 empty bands, spin-polarised): 10 min on 4 vCPUs (Intel Xeon)."]}}